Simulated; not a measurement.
{"material": "amorphous La₅₃Ti₃₅Y₁₂ oxide", "nominal_atomic_percent": {"La": 19.81, "O": 62.62, "Ti": 13.08, "Y": 4.49}, "how_its_cells_were_made": "The learned potential PET-MAD-S 1.6 cooled 6 melts of about 99 atoms (starting temperature 3900 to 4400 K) at 85 to 97 K/ps, with its pressure corrected to DFT's, to 45% of their starting temperature, and then to 300 K in a few ps. VASP, in r²SCAN+rVV10 without spin, then relaxed each glass's atoms and volume at 0 K. Springs kept the hot anions from pairing. So fast a quench leaves more disorder than a real glass has, and the composition may really crystallise or unmix.", "cell": "Number 4 of 6. One cell's values scatter about the glass's.", "atoms_in_the_cell": {"La": 19, "O": 62, "Ti": 13, "Y": 5}, "structure": {"method": "A learned potential's quench, last relaxed in r²SCAN+rVV10 by our DFT code.", "cubic_cell_side_angstrom": 11.361, "positions_angstrom": {"La": [[2.25, 7.17, 4.71], [4.58, 4.58, 5.79], [0.03, 5.82, 7.6], [0.28, 0.91, 0.14], [2.05, 10.12, 6.62], [0.96, 1.97, 8.04], [9.81, 10.51, 8.06], [6.22, 4.74, 9.21], [6.79, 4.41, 1.99], [10.99, 0.06, 4.3], [2.64, 4.41, 10.37], [7.65, 6.31, 5.45], [7.57, 2.38, 6.07], [1.92, 3.24, 2.83], [8.17, 8.55, 2.39], [3.25, 10.29, 2.77], [2.94, 10.21, 10.4], [5.2, 7.38, 0.29], [8.1, 1.73, 10.01]], "O": [[4.95, 2.67, 2.25], [6.82, 10.39, 1.56], [3.4, 9.21, 4.92], [9.48, 8.79, 9.63], [0.14, 6.51, 5.25], [1.18, 10.82, 1.97], [0.25, 0.11, 6.82], [0.79, 5.88, 0.48], [9.93, 1.94, 5.34], [10.25, 7.8, 1.2], [4.2, 0.14, 0.69], [1.17, 7.99, 2.53], [7.33, 10.85, 10.04], [10.98, 4.07, 3.57], [9.34, 7.03, 6.98], [2.71, 6.22, 6.91], [6.99, 7.05, 9.54], [0.58, 9.18, 4.82], [3.63, 5.68, 0.93], [4.91, 3.55, 10.96], [3.17, 3.03, 4.68], [6.44, 4.93, 6.97], [4.7, 0.42, 3.89], [5.22, 2.15, 6.1], [2.9, 8.24, 0.57], [1.53, 6.86, 9.32], [2.1, 0.47, 4.49], [4.77, 0.33, 9.09], [7.56, 0.27, 4.55], [9.48, 4.77, 1.67], [6.94, 6.65, 1.6], [8.18, 2.48, 2.77], [4.99, 6.92, 5.21], [10.01, 10.16, 2.46], [2.55, 2.57, 0.66], [9.42, 7.33, 4.03], [4.22, 6.19, 9.5], [0.46, 3.9, 9.53], [6.51, 2.43, 8.36], [9.89, 2.48, 0.43], [3.18, 0.89, 6.93], [8.04, 4.03, 10.41], [6.41, 1.42, 0.42], [7.74, 8.93, 7.61], [3.73, 3.27, 8.37], [7.14, 8.68, 4.57], [11.3, 1.82, 2.5], [9.45, 9.78, 5.65], [3.5, 8.92, 8.33], [0.15, 8.5, 7.29], [9.89, 6.23, 9.47], [5.68, 9.94, 6.19], [7.81, 0.19, 7.18], [6.51, 4.51, 4.23], [4.93, 8.58, 2.88], [5.2, 9.42, 10.59], [9.13, 4.39, 6.04], [1.94, 5.61, 3.01], [0.36, 9.75, 11.19], [1.78, 0.68, 9.78], [10.28, 1.09, 9.33], [0.57, 3.76, 6.48]], "Ti": [[4.47, 2.14, 0.63], [2.19, 6.69, 1.36], [7.53, 10.28, 5.78], [10.56, 3.61, 5.33], [8.52, 7.57, 8.69], [3.65, 1.31, 5.12], [4.71, 1.8, 7.97], [5.24, 8.62, 4.69], [3.08, 7.12, 8.45], [6.09, 10.93, 0.0], [9.83, 2.97, 2.23], [10.59, 8.23, 5.65], [0.07, 9.34, 1.69]], "Y": [[10.87, 6.22, 2.85], [11.14, 7.73, 10.52], [10.08, 4.55, 10.86], [5.94, 9.84, 8.44], [6.52, 0.91, 2.76]]}}, "density": {"method": "The volume that VASP's r²SCAN+rVV10 gave after the learned potential's quench.", "known_error": "It was 4% from the measured density (root mean square) in 45 oxide glasses and dense films.", "g_per_cm3": 5.32}, "thermal_conductivity": {"method": "Calculated by the harmonic theory of Allen and Feldman, in r²SCAN+rVV10 without spin, by our plane-wave PAW DFT code. That relaxed the cell's atoms again at its volume, to 0.003 eV/Å, and found its force constants by perturbation theory, at 500 eV and Γ. They were interpolated to 4×4×4 wavevectors, with the long-ranged forces of the Born charges. A mode's diffusivity sums its couplings to the others by the heat flux, and we gave that sum's delta function a Gaussian's standard deviation of 0.98 meV, which is four spacings of the lower half of the modes. The modes have Bose–Einstein statistics, and the structure is frozen at every temperature. Anharmonicity, the long free paths of sound waves, any electrons' heat and a film's interfaces are left out.", "known_error": "It usually reads low, and it failed its check on films. For about 55 bulk oxide glasses at room temperature, it gave a median 0.8 of the measured value, and 0.65 to 1.1 for eight in ten. About a quarter of those were measured as diffusivities, which we multiplied by our own heat capacities. For 19 oxide and nitride films the median was 0.8 too, but that range was 0.5 to 1.6, and it predicted the changes between one laboratory's films no better than assuming none. In–Zn and In–Ga–Zn oxides read 0.45 to 0.75, and no oxide of Hf or Zr could be checked. Other temperatures are nearly unchecked, and the cold values can be much lower still, as Si₃N₄'s was at 100 K.", "cautions": ["Some of these results are doubtful; see the notes after them."], "at_300_k_w_per_m_k": 0.776, "along_x_y_and_z_at_300_k_w_per_m_k": [0.752, 0.807, 0.771], "by_temperature_w_per_m_k": {"100 K": 0.421, "150 K": 0.558, "200 K": 0.657, "250 K": 0.727, "300 K": 0.776, "400 K": 0.838, "500 K": 0.871, "600 K": 0.891}, "notes_on_the_results": {"cautions": ["In this cell, some interpolated modes away from Γ are imaginary, and are left out.", "In this cell, halving or doubling the Gaussian changes the value at 100 K by 10%."]}}, "dielectric_response": {"method": "Perturbation theory in r²SCAN+rVV10 by our DFT code, on a shifted 2×2×2 mesh, with the ions' part from the harmonic modes at Γ. One soft mode can dominate that part in a cell.", "known_error": "These weren't themselves checked against measurements. In 356 oxide cells both constants were a median 2% above those of a method in VASP, whose static constant erred by about 25% against measured oxides. That one was 1.6 to 1.8 times too high for five of nine films with much La or Zr, and only 0.4 to 0.6 of the four highest measured constants, those of Nb₂O₅, SrTa₂O₆, LaLuO₃ and a bismuth borate.", "electronic_dielectric_constant": 4.29, "static_dielectric_constant": 24.6, "mean_born_charges_e": {"La": 4.18, "O": -2.47, "Ti": 4.19, "Y": 3.89}}, "run_times": ["r²SCAN+rVV10 relaxation, perturbation theory with a field and Allen–Feldman sums in our DFT code (99 atoms): 584 s on 16 vCPUs (AMD EPYC)."]}